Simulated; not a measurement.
{"material": "CaSn₀.₇₅Ti₀.₂₅O₃/LaGa₀.₇₅Sc₀.₂₅O₃ on LaGa₀.₇₅Sc₀.₂₅O₃(001)", "family": "junctions of perovskite oxides", "design": {"substrate": "LaGa0.75Sc0.25O3", "face": "001", "first": "CaSn0.75Ti0.25O3", "second": "LaGa0.75Sc0.25O3"}, "junction": "CaSn₀.₇₅Ti₀.₂₅O₃/LaGa₀.₇₅Sc₀.₂₅O₃ on LaGa₀.₇₅Sc₀.₂₅O₃(001)", "structure": "perovskite", "substrate": "LaGa₀.₇₅Sc₀.₂₅O₃", "face": "(001)", "method": {"program": "dft", "version": "0.2.0 for most permittivities and relaxations of superlattices", "settings": "PAW at 520 eV. Each layer is relaxed in r²SCAN as a strained bulk crystal. Its band edges are those of a dielectric-dependent hybrid, which is PBE0 with its share of exact exchange set once to the inverse of the layer's electronic permittivity in r²SCAN. r²SCAN adds the shifts from a finer k-mesh and from spin–orbit coupling. The potentials at the atoms of an r²SCAN superlattice line up the two layers, whose middles are held while the interfaces relax, and the barriers are the mean of its two interfaces'."}, "check_against_measurements": {"summary": "The barrier for holes was compared with five measured junctions (Schafranek et al., 2011; Treske et al., 2015; Baniecki et al., 2017; Kim et al., 2019; Hoffmann et al., 2026), which are too few for a verdict. Two of the five are photoemission values that their authors think 0.3 and 0.4 eV too small, and two more junctions were left out since laboratories disagree. Its mean error was 0.58 eV in a value, more than the measured values' mean size of 0.34 eV, and 0.43 eV in a change between two junctions, which beats predicting no change (0.73 eV) only through one of the five. Two barriers calculated as 1.1 eV were measured as 0.16 and 0.30 eV, and one calculated as −0.54 eV as 0.15 eV. HSE06, which hadn't been chosen beforehand, did better on the same five, with 0.37 eV in a value and 0.16 eV in a change. The barrier for electrons did worse than predicting no change, with a mean error of 1.2 eV on six junctions, whose values were derived from valence offsets and gaps, or from tunnelling fits that their authors call underestimates (Kim et al., 2017 and 2019; Cho et al., 2021). Alloys and the gaps are unchecked.", "properties": {"barrier for holes": {"bar": "missed, with too few cases, an error in a change of 0.43 eV, against a bar of 0.35 and 0.73 for predicting no change, and an error in a value of 0.58 eV, against a bar of 0.17", "least_change_taken_as_resolved": "0.75 eV"}}, "failed": {"barrier for electrons": "an error in a change of 0.83 eV, against a bar of 0.13 and 0.27 for predicting no change"}}, "warnings": "An alloy is one small ordered cell, the interfaces are undoped, and the atoms don't vibrate. Whether a layer could be grown, or would relax its strain, separate or take another structure, is untested. Each bulk layer keeps a centre of inversion, so a ferroelectric is calculated unpolarised. The superlattice's free planes can polarise. In five junctions with a titanate, barring their moves in the plane changed the r²SCAN line-up by up to 0.05 eV. Relaxed in the DFT code's r²SCAN, eleven alloys' lattice constants lay from 0.1% below to 0.8% above the interpolated ones, so an alloy's strains can be out by that much. Two B cations in equal amounts are in rock-salt order, whose gap may be far from a random alloy's. The layers share an AO plane at one interface and a BO₂ plane at the other, and the barriers are the mean of the two. Those planes leave no charge even where the cations' valences differ, so any electron gas is left out.", "definitions": "The barrier for electrons is the second layer's conduction edge less the first's, and that for holes is the first's valence edge less the second's. Of the four methods, the last is the result, and the only one that the check against measurements speaks of. The substrate only sets the lattice in the plane. Strain is positive under tension, against a lattice that in an alloy is interpolated linearly between calculated ones.", "barriers_from_the_first_layer_into_the_second_eV": {"r²SCAN": {"electrons": 1.464, "holes": -0.217}, "HSE06": {"electrons": 1.385, "holes": -0.237}, "dielectric-dependent hybrid": {"electrons": 1.308, "holes": -0.365}, "that hybrid with spin–orbit coupling": {"electrons": 1.314, "holes": -0.369}}, "calculated_alignment": "staggered (type II)", "layers": [{"material": "CaSn₀.₇₅Ti₀.₂₅O₃", "is_an_ordered_model_of_an_alloy": true, "strains_along_the_cell_vectors_in_the_plane_percent": [0.36, 0.36], "principal_strains_in_the_plane_percent": [0.36, 0.36], "strain_along_the_growth_percent": -0.27, "mean_bonds_A": {"Sn–O": 2.059, "Ti–O": 1.979}, "mean_B_O_B_angles_degrees": {"in the plane": 149.3, "across the plane": 147.7}, "electronic_permittivity_r2scan": 4.24, "share_of_exact_exchange": 0.236, "orbitals_of_the_edges_r2scan": {"valence": {"O 2p": 0.988}, "conduction": {"O 2s": 0.037, "O 2p": 0.109, "Sn 5s": 0.096, "Sn 5p": 0.014, "Ti 3d": 0.736, "Ca 4s": 0.008}}, "gap_eV": {"r²SCAN": 3.717, "HSE06": 4.915, "dielectric-dependent hybrid": 5.524, "that hybrid with spin–orbit coupling": 5.523}, "structure_before_relaxing_A": {"symbols": ["O", "O", "O", "O", "O", "O", "O", "O", "O", "O", "O", "O", "Sn", "Sn", "Sn", "Ti", "Ca", "Ca", "Ca", "Ca"], "cell": [[5.565, 0.0, 0.0], [0.0, 5.565, 0.0], [0.0, 0.0, 7.82408]], "positions": [[1.252125, 1.530375, -0.195622], [4.034625, 1.252125, 0.195622], [1.530375, 4.312875, -0.195622], [4.312875, 4.034625, 0.195622], [0.278221, 0.0, 1.95602], [2.504279, 2.7825, 1.95602], [1.252125, 1.530375, 4.107662], [4.034625, 1.252125, 3.716418], [1.530375, 4.312875, 4.107662], [4.312875, 4.034625, 3.716418], [-0.278221, 0.0, 5.86806], [3.060721, 2.7825, 5.86806], [0.0, 0.0, 0.0], [2.7825, 2.7825, 0.0], [0.0, 0.0, 3.91204], [2.7825, 2.7825, 3.91204], [2.7825, 0.0, 1.95602], [0.0, 2.7825, 1.95602], [2.7825, 0.0, 5.86806], [0.0, 2.7825, 5.86806]]}, "structure_after_relaxing_A": {"symbols": ["O", "O", "O", "O", "O", "O", "O", "O", "O", "O", "O", "O", "Sn", "Sn", "Sn", "Ti", "Ca", "Ca", "Ca", "Ca"], "cell": [[5.565, 0.0, 0.0], [0.0, 5.565, 0.0], [0.005048, 0.021086, 7.819772]], "positions": [[1.105864, 1.694145, 7.388801], [3.882314, 1.108244, 0.413684], [1.687735, 4.477843, 7.406088], [4.464184, 3.891942, 0.430971], [0.563063, 0.19759, 1.960623], [2.271628, 2.951198, 2.011158], [1.194232, 1.664684, 4.277211], [3.904719, 1.202244, 3.539423], [1.665329, 4.383842, 4.280348], [4.375816, 3.921403, 3.542561], [5.006985, -0.176504, 5.859149], [3.29842, 2.634889, 5.808613], [0.0, -0.0, 0.0], [2.7825, 2.7825, -0.0], [0.002524, 0.010543, 3.909886], [2.785024, 2.793043, 3.909886], [2.847988, -0.26437, 2.004133], [-0.049378, 2.54273, 2.008643], [2.72206, 0.285456, 5.815639], [0.054426, 3.043356, 5.811128]]}}, {"material": "LaGa₀.₇₅Sc₀.₂₅O₃", "is_an_ordered_model_of_an_alloy": true, "strains_along_the_cell_vectors_in_the_plane_percent": [0.0, 0.0], "principal_strains_in_the_plane_percent": [0.0, 0.0], "strain_along_the_growth_percent": 0.07, "mean_bonds_A": {"Ga–O": 1.991, "Sc–O": 2.07}, "mean_B_O_B_angles_degrees": {"in the plane": 156.7, "across the plane": 155.6}, "electronic_permittivity_r2scan": 4.63, "share_of_exact_exchange": 0.216, "orbitals_of_the_edges_r2scan": {"valence": {"O 2p": 0.957, "Ga 3d": 0.007, "La 5p": 0.021, "La 5d": 0.009}, "conduction": {"O 2s": 0.011, "O 2p": 0.026, "Ga 4p": 0.007, "Sc 3d": 0.277, "La 5d": 0.171, "La 4f": 0.508}}, "gap_eV": {"r²SCAN": 4.964, "HSE06": 6.063, "dielectric-dependent hybrid": 6.467, "that hybrid with spin–orbit coupling": 6.467}, "structure_before_relaxing_A": {"symbols": ["O", "O", "O", "O", "O", "O", "O", "O", "O", "O", "O", "O", "Ga", "Ga", "Ga", "Sc", "La", "La", "La", "La"], "cell": [[5.565, 0.0, 0.0], [0.0, 5.565, 0.0], [0.0, 0.0, 7.87]], "positions": [[1.252125, 1.530375, -0.196752], [4.034625, 1.252125, 0.196752], [1.530375, 4.312875, -0.196752], [4.312875, 4.034625, 0.196752], [0.278247, 0.0, 1.9675], [2.504253, 2.7825, 1.9675], [1.252125, 1.530375, 4.131752], [4.034625, 1.252125, 3.738248], [1.530375, 4.312875, 4.131752], [4.312875, 4.034625, 3.738248], [-0.278247, 0.0, 5.9025], [3.060747, 2.7825, 5.9025], [0.0, 0.0, 0.0], [2.7825, 2.7825, 0.0], [0.0, 0.0, 3.935], [2.7825, 2.7825, 3.935], [2.7825, 0.0, 1.9675], [0.0, 2.7825, 1.9675], [2.7825, 0.0, 5.9025], [0.0, 2.7825, 5.9025]]}, "structure_after_relaxing_A": {"symbols": ["O", "O", "O", "O", "O", "O", "O", "O", "O", "O", "O", "O", "Ga", "Ga", "Ga", "Sc", "La", "La", "La", "La"], "cell": [[5.565, 0.0, 0.0], [0.0, 5.565, 0.0], [-0.015183, -0.00284, 7.875495]], "positions": [[1.232048, 1.529903, 7.554935], [4.036533, 1.244214, 0.319417], [1.513284, 4.317946, 7.556078], [4.317769, 4.032257, 0.32056], [0.429571, 0.082294, 1.942813], [2.374126, 2.84961, 1.904235], [1.129608, 1.570903, 4.2488], [3.998713, 1.142539, 3.62128], [1.551104, 4.419621, 4.254214], [4.420209, 3.991257, 3.626695], [5.120246, -0.085134, 5.932682], [3.175691, 2.71255, 5.97126], [0.0, -0.0, 0.0], [2.7825, 2.7825, 0.0], [-0.007591, -0.00142, 3.937747], [2.774909, 2.78108, 3.937747], [2.821283, -0.144652, 1.930739], [-0.03372, 2.616197, 1.938371], [2.728534, 0.141812, 5.944756], [0.018537, 2.945963, 5.937123]]}}], "superlattice": {"thicknesses_A": {"CaSn₀.₇₅Ti₀.₂₅O₃": 21.5, "LaGa₀.₇₅Sc₀.₂₅O₃": 25.6}, "atoms_held": [1, 3, 6, 8, 11, 14, 17, 20, 23, 26, 29, 31, 34, 36, 39, 42, 45, 48, 51, 53, 56, 59, 63, 66, 70, 73, 76, 79, 82, 85, 89, 92, 95, 98, 102, 105, 108, 111, 115, 118], "structure_before_relaxing_A": {"symbols": ["O", "O", "O", "O", "O", "O", "O", "O", "O", "O", "O", "O", "O", "O", "O", "O", "O", "O", "O", "O", "O", "O", "O", "O", "O", "O", "O", "O", "O", "O", "O", "O", "O", "Sn", "Sn", "Sn", "Sn", "Sn", "Sn", "Sn", "Sn", "Ti", "Ti", "Ti", "Ca", "Ca", "Ca", "Ca", "Ca", "Ca", "Ca", "Ca", "Ca", "Ca", "Ca", "O", "O", "O", "O", "O", "O", "O", "O", "O", "O", "O", "O", "O", "O", "O", "O", "O", "O", "O", "O", "O", "O", "O", "O", "O", "O", "O", "O", "O", "O", "O", "O", "O", "O", "O", "O", "O", "O", "O", "Ga", "Ga", "Ga", "Ga", "Ga", "Ga", "Ga", "Ga", "Ga", "Ga", "Sc", "Sc", "Sc", "La", "La", "La", "La", "La", "La", "La", "La", "La", "La", "La", "La", "La"], "cell": [[5.565, 0.0, 0.0], [0.0, 5.565, 0.0], [-0.035463, 0.048756, 47.099732]], "positions": [[1.065353, 1.721815, 46.668761], [1.105864, 1.694145, 7.388801], [1.110912, 1.715231, 15.208573], [3.887362, 1.12933, 8.233456], [3.89241, 1.150416, 16.053228], [1.647224, 4.505513, 46.686048], [1.687735, 4.477843, 7.406088], [1.692783, 4.498929, 15.22586], [4.469232, 3.913028, 8.250743], [4.47428, 3.934114, 16.070515], [0.563063, 0.19759, 1.960623], [0.568111, 0.218676, 9.780395], [0.573159, 0.239762, 17.600167], [2.271628, 2.951198, 2.011158], [2.276676, 2.972284, 9.83093], [2.281724, 2.99337, 17.650702], [1.194232, 1.664684, 4.277211], [1.19928, 1.68577, 12.096983], [1.204328, 1.706856, 19.916755], [3.904719, 1.202244, 3.539423], [3.909767, 1.22333, 11.359195], [3.914815, 1.244416, 19.178967], [1.665329, 4.383842, 4.280348], [1.670377, 4.404928, 12.10012], [1.675425, 4.426014, 19.919892], [4.375816, 3.921403, 3.542561], [4.380864, 3.942489, 11.362333], [4.385912, 3.963575, 19.182105], [5.006985, 5.388496, 5.859149], [5.012033, 5.409582, 13.678921], [3.29842, 2.634889, 5.808613], [3.303468, 2.655975, 13.628385], [3.308516, 2.677061, 21.448157], [-0.0, -0.0, 0.0], [0.005048, 0.021086, 7.819772], [0.010096, 0.042172, 15.639544], [2.787548, 2.803586, 7.819772], [2.792596, 2.824672, 15.639544], [0.002524, 0.010543, 3.909886], [0.007572, 0.031629, 11.729658], [0.01262, 0.052715, 19.54943], [2.785024, 2.793043, 3.909886], [2.790072, 2.814129, 11.729658], [2.79512, 2.835215, 19.54943], [2.847988, 5.30063, 2.004133], [2.853036, 5.321716, 9.823905], [2.858084, 5.342802, 17.643677], [5.515622, 2.54273, 2.008643], [5.52067, 2.563816, 9.828415], [5.525718, 2.584902, 17.648187], [2.72206, 0.285456, 5.815639], [2.727108, 0.306542, 13.635411], [0.054426, 3.043356, 5.811128], [0.059474, 3.064442, 13.6309], [0.064522, 3.085528, 21.450672], [1.257317, 1.59002, 23.152687], [1.242134, 1.58718, 31.028182], [1.226951, 1.58434, 38.903677], [4.046619, 1.30149, 23.792664], [4.031436, 1.29865, 31.668159], [4.016253, 1.29581, 39.543654], [4.036533, 1.244214, 0.319417], [1.538553, 4.378063, 23.15383], [1.52337, 4.375222, 31.029325], [1.508187, 4.372383, 38.90482], [4.327855, 4.089534, 23.793807], [4.312672, 4.086694, 31.669302], [4.297489, 4.083854, 39.544797], [4.317769, 4.032257, 0.32056], [0.439657, 0.13957, 25.41606], [0.424474, 0.136731, 33.291555], [0.409291, 0.133891, 41.16705], [2.384212, 2.906887, 25.377482], [2.369029, 2.904047, 33.252977], [2.353846, 2.901207, 41.128472], [1.139694, 1.62818, 27.722047], [1.124511, 1.62534, 35.597542], [1.109328, 1.6225, 43.473037], [4.008799, 1.199815, 27.094527], [3.993616, 1.196975, 34.970022], [3.978433, 1.194135, 42.845517], [1.56119, 4.476898, 27.727461], [1.546007, 4.474058, 35.602956], [1.530824, 4.471218, 43.478451], [4.430295, 4.048533, 27.099942], [4.415112, 4.045693, 34.975437], [4.399929, 4.042853, 42.850932], [5.145515, 5.539983, 21.530434], [5.130332, 5.537143, 29.405929], [5.115149, 5.534303, 37.281424], [5.099966, 5.531463, 45.156919], [3.185777, 2.769826, 29.444507], [3.170594, 2.766987, 37.320002], [3.155411, 2.764146, 45.195497], [0.010086, 0.057276, 23.473247], [-0.005097, 0.054436, 31.348742], [-0.02028, 0.051596, 39.224237], [2.792586, 2.839776, 23.473247], [2.777403, 2.836936, 31.348742], [2.76222, 2.834097, 39.224237], [2.7825, 2.7825, 0.0], [0.002495, 0.055857, 27.410994], [-0.012688, 0.053017, 35.286489], [-0.027871, 0.050177, 43.161984], [2.784995, 2.838357, 27.410994], [2.769812, 2.835517, 35.286489], [2.754629, 2.832677, 43.161984], [2.831369, 5.477625, 25.403986], [2.816186, 5.474784, 33.279481], [2.801003, 5.471945, 41.154976], [5.541366, 2.673474, 25.411618], [5.526183, 2.670634, 33.287113], [5.511, 2.667794, 41.162608], [2.753803, 0.201928, 21.542508], [2.73862, 0.199088, 29.418003], [2.723437, 0.196248, 37.293498], [2.708254, 0.193408, 45.168993], [0.028623, 3.00324, 29.41037], [0.01344, 3.0004, 37.285865], [-0.001743, 2.99756, 45.16136]]}, "structure_after_relaxing_A": {"symbols": ["O", "O", "O", "O", "O", "O", "O", "O", "O", "O", "O", "O", "O", "O", "O", "O", "O", "O", "O", "O", "O", "O", "O", "O", "O", "O", "O", "O", "O", "O", "O", "O", "O", "Sn", "Sn", "Sn", "Sn", "Sn", "Sn", "Sn", "Sn", "Ti", "Ti", "Ti", "Ca", "Ca", "Ca", "Ca", "Ca", "Ca", "Ca", "Ca", "Ca", "Ca", "Ca", "O", "O", "O", "O", "O", "O", "O", "O", "O", "O", "O", "O", "O", "O", "O", "O", "O", "O", "O", "O", "O", "O", "O", "O", "O", "O", "O", "O", "O", "O", "O", "O", "O", "O", "O", "O", "O", "O", "O", "Ga", "Ga", "Ga", "Ga", "Ga", "Ga", "Ga", "Ga", "Ga", "Ga", "Sc", "Sc", "Sc", "La", "La", "La", "La", "La", "La", "La", "La", "La", "La", "La", "La", "La"], "cell": [[5.565, 0.0, 0.0], [0.0, 5.565, 0.0], [-0.035463, 0.048756, 47.099732]], "positions": [[1.161898, 1.649916, 46.741504], [1.105864, 1.694145, 7.388801], [1.110209, 1.720303, 15.210666], [3.887362, 1.12933, 8.233456], [3.89565, 1.15689, 16.065864], [1.565755, 4.385159, 46.753711], [1.687735, 4.477843, 7.406088], [1.69849, 4.50959, 15.245183], [4.469232, 3.913028, 8.250743], [4.474608, 3.941284, 16.081864], [0.559792, 0.195117, 1.994324], [0.568111, 0.218676, 9.780395], [0.564332, 0.2604, 17.610809], [2.296906, 2.930413, 2.009751], [2.276676, 2.972284, 9.83093], [2.281823, 2.984191, 17.655589], [1.181623, 1.668411, 4.281299], [1.19928, 1.68577, 12.096983], [1.200773, 1.718373, 19.961201], [3.897821, 1.192812, 3.535692], [3.909767, 1.22333, 11.359195], [3.896832, 1.235736, 19.23358], [1.661389, 4.385422, 4.275543], [1.670377, 4.404928, 12.10012], [1.681474, 4.444829, 19.884677], [4.376512, 3.92311, 3.534024], [4.380864, 3.942489, 11.362333], [4.365764, 3.987427, 19.192574], [4.997157, 5.383118, 5.869201], [5.012033, 5.409582, 13.678921], [3.298684, 2.629401, 5.810444], [3.303468, 2.655975, 13.628385], [3.244545, 2.774128, 21.465345], [-0.020406, -0.014839, 0.081293], [0.005048, 0.021086, 7.819772], [0.008727, 0.049271, 15.642137], [2.787548, 2.803586, 7.819772], [2.793299, 2.82585, 15.643504], [-0.008156, 0.012778, 3.932003], [0.007572, 0.031629, 11.729658], [0.01712, 0.052031, 19.557827], [2.773054, 2.788033, 3.886087], [2.790072, 2.814129, 11.729658], [2.797403, 2.831687, 19.569322], [2.842589, 5.281657, 1.999894], [2.853036, 5.321716, 9.823905], [2.853845, 5.336898, 17.64082], [5.520636, 2.565169, 2.008593], [5.52067, 2.563816, 9.828415], [5.529711, 2.602415, 17.663459], [2.716656, 0.29068, 5.813322], [2.727108, 0.306542, 13.635411], [0.046981, 3.040785, 5.81459], [0.059474, 3.064442, 13.6309], [0.059773, 3.038594, 21.65817], [1.252513, 1.604801, 23.134135], [1.242134, 1.58718, 31.028182], [1.228462, 1.585825, 38.905753], [4.028573, 1.284437, 23.746362], [4.031436, 1.29865, 31.668159], [4.020282, 1.30126, 39.543844], [3.871038, 1.12416, 0.365349], [1.565433, 4.388112, 23.17451], [1.52337, 4.375222, 31.029325], [1.507359, 4.373009, 38.906595], [4.329783, 4.083368, 23.771603], [4.312672, 4.086694, 31.669302], [4.295794, 4.089848, 39.544799], [4.407207, 3.877884, 0.376152], [0.431545, 0.144002, 25.40454], [0.424474, 0.136731, 33.291555], [0.413523, 0.135027, 41.157133], [2.396967, 2.895813, 25.364371], [2.369029, 2.904047, 33.252977], [2.354462, 2.905188, 41.129825], [1.143708, 1.62502, 27.716411], [1.124511, 1.62534, 35.597542], [1.124313, 1.608108, 43.466308], [4.009499, 1.19168, 27.094551], [3.993616, 1.196975, 34.970022], [3.997803, 1.21457, 42.835893], [1.568817, 4.478225, 27.714394], [1.546007, 4.474058, 35.602956], [1.513967, 4.462827, 43.47161], [4.441431, 4.04049, 27.087291], [4.415112, 4.045693, 34.975437], [4.388023, 4.06197, 42.837492], [5.155853, 5.466997, 21.536474], [5.13309, 5.532432, 29.403168], [5.115149, 5.534303, 37.281424], [5.089032, 5.535258, 45.140062], [3.187007, 2.769586, 29.4405], [3.170594, 2.766987, 37.320002], [3.164231, 2.748202, 45.216937], [0.028642, 0.052985, 23.472129], [-0.005097, 0.054436, 31.348742], [-0.019541, 0.055176, 39.216501], [2.791735, 2.850278, 23.434945], [2.777403, 2.836936, 31.348742], [2.76255, 2.836896, 39.224014], [2.785503, 2.75503, 0.120452], [0.005005, 0.055107, 27.403943], [-0.012688, 0.053017, 35.286489], [-0.022183, 0.051799, 43.123039], [2.791325, 2.833134, 27.397043], [2.769812, 2.835517, 35.286489], [2.758832, 2.841785, 43.173677], [2.836832, 5.470113, 25.403885], [2.816186, 5.474784, 33.279481], [2.805359, 5.478182, 41.150357], [5.551362, 2.675825, 25.371929], [5.526183, 2.670634, 33.287113], [5.515001, 2.677513, 41.153207], [2.759839, 0.228393, 21.623509], [2.739403, 0.199036, 29.411554], [2.723437, 0.196248, 37.293498], [2.690444, 0.227456, 45.159402], [0.031337, 3.002188, 29.397922], [0.01344, 3.0004, 37.285865], [-0.01046, 2.994761, 45.136557]]}}, "run_times": ["r²SCAN relaxation of a strained layer in the DFT code, 4 runs (20 atoms): 50 to 85 s each on 16 vCPUs (AMD EPYC, Intel Xeon).", "r²SCAN bands and permittivity of a strained layer in the DFT code, 2 runs (20 atoms): 248 to 309 s each on 16 vCPUs (Intel Xeon).", "r²SCAN, HSE06, dielectric-dependent hybrid and spin–orbit levels of a strained layer in the DFT code, 2 runs (20 atoms): 153 to 248 s each on 16 vCPUs (AMD EPYC, Intel Xeon).", "r²SCAN relaxation of the superlattice (120 atoms): 172 s on 16 vCPUs (AMD EPYC)."]}